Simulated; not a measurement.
{"formula": "B4C", "space_group": "R-3m", "property": "an insulator's quasiparticle gap, with spin–orbit coupling", "method": {"name": "G₀W₀ with spin–orbit coupling, starting from the crystal as relaxed in r²SCAN", "program": "dft", "run_in": "G₀W₀ from r²SCAN", "as_run": ["G₀W₀ from r²SCAN, by the DFT code, on the structure that r²SCAN relaxed in the DFT code, with the screening's full dependence on frequency and without phonons."], "in_general": "One step of many-body perturbation theory corrects the band edges, usually r²SCAN's. With elements beyond Ni, each then moves as spin–orbit coupling moves it in r²SCAN. Excitons and phonons are left out. On 23 heavy-atom crystals it missed measured gaps by 0.2 eV on average and 0.9 at worst, mostly too wide. Beyond those, CsF's was 0.8 too narrow. Copper's filled d levels make gaps about 1 eV too narrow, probably partly because our basis is incomplete. The DFT code calculates the quasiparticle levels, and r²SCAN's with and without the coupling. Our own scripts extrapolate the first in plane waves and k-points, interpolate them onto the crystal's denser bands, and add the coupling's effect.", "caveats": ["No parameter was fitted to measurement, but r²SCAN is G₀W₀'s usual start here because it came nearest to measured gaps in tests, which may have included this crystal.", "This is the ideal B₁₂(CCC) structure that was first published. Real boron carbide has mostly B₁₁C icosahedra and C–B–C chains, and a model of that is calculated apart."]}, "notes": ["G₀W₀ from r²SCAN, by the DFT code, on the structure that r²SCAN relaxed in the DFT code, with the screening's full dependence on frequency and without phonons."], "caution": "Some of these results are doubtful; see the notes after them.", "values": {"band_gap_by_G₀W₀_in_eV": 2.64, "least_direct_gap_by_G₀W₀_in_eV": 2.68, "excess_of_the_least_direct_gap_over_the_band_gap_by_G₀W₀_in_eV": 0.04}, "structure": {"cell": {"a": 5.632, "c": 12.076}, "sites": [["B", "18h", 0.1079, 0.8921, 0.3861], ["B", "18h", 0.166, 0.834, 0.1404], ["C", "3a", 0, 0, 0], ["C", "6c", 0, 0, 0.1098]], "relaxed_in": "r²SCAN", "starting_structure": "a calculated one from the Materials Project"}, "notes_on_the_results": {"notes": ["Band gap by G₀W₀: 2.64 eV, indirect, from a point near k = (0.33, 0, 0.29) to a point near k = (0.54, 0, 0.17). At their nearest, the two edges' k-points lie 0.28 Å⁻¹ apart. The least direct gap is 2.68 eV, at the zone-boundary point k = (0.5, 0, 0.5). Other k-points, in another valley or along a flat band, lie so near an edge in energy that whether the gap is direct is too close to tell. Taken at face value, the valence band is 0.04 eV lower at a point near k = (0.12, 0, 0.12) than at a point near k = (0.33, 0, 0.29). Here k is in the reciprocal axes of the conventional cell. No atom is heavy enough for spin–orbit coupling to matter, so it wasn't calculated.", "In r²SCAN, G₀W₀'s two edge states lie 1.79 eV apart. With bare exact exchange in place of r²SCAN's exchange and correlation they would lie 8.9 eV apart, so screening takes back 6.3 eV. The quasiparticles' weights Z are 0.79 at the top and 0.78 at the bottom.", "Convergence: 64 k-points, with the screening and the empty bands cut off at 100 eV, give an unconverged 2.68 eV. Extrapolating the mesh, from 27 and 64 points, changes that by −0.01 eV. Extrapolating the basis, by runs with harder PAW files and cutoffs of up to 400 eV on a coarser mesh, and by a remainder that is fitted to higher cutoffs in small cells, changes it by −0.02 eV. An edge lies between the mesh's points, where the correction is interpolated. The numerical error is about ±0.06 eV, mostly from the basis."], "on_the_method": {"caveats": ["An edge lies between the mesh's points, where the correction is interpolated. The numerical error is about ±0.06 eV, mostly from the basis."], "uncertainty_of_the_calculation": {"band gap": "0.06 eV"}}}, "run_times": {"this_calculation": ["G₀W₀@r²SCAN quasiparticle energies with their ground state, 6 runs (15 atoms): from 5 s (4 k-points, 275 bands, 100 eV screening cutoff) to 3.5 min (4 k-points, 2,033 bands, 400 eV screening cutoff) on 4 vCPUs (Intel Xeon), summing to 8.0 min.", "r²SCAN single point with band energies (15 atoms, 80 k-points, bands at 5 k-points): 4 s on 4 vCPUs (Intel Xeon).", "Together these used 32 vCPU-minutes."]}}